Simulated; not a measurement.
{"material": "amorphous Y₀.₉Hf₀.₁O₁.₅₅ on GaN", "family": "amorphous insulators on GaN and silicon carbide", "design": {"channel": "GaN", "host": "Y", "guest": "Hf", "share": 0.1, "nitrogen": 0}, "what": "one cell of amorphous Y₀.₉Hf₀.₁O₁.₅₅", "formula": "Hf4Y36O62", "method": "Quenched from the melt with the learned potential PET-MAD, which also gave the vibrations, and relaxed with its cell in r²SCAN (our DFT code). The gap with vibrations is from one snapshot, so its difference from the gap at rest is noisy. A gap is at Γ. It passes over one filled level for every 20 anions, and up to as many empty ones that are spread over fewer than ten atoms. The optical permittivity is from r²SCAN in VASP.", "check_against_measurements": {"summary": "Barriers for holes were compared with 18 photoemission values from three groups, mostly of simple oxides on GaN. A change of insulator within one group's values was 0.63 eV off, against 1.03 eV for predicting no change, but among the metal oxides alone it was hardly better than predicting no change. Barriers for electrons failed the same check (1.6 eV off, no better than no change), and oxynitrides, the interface's own dipole and the other properties are unchecked.", "properties": {"barrier for holes": {"bar": "missed, with an error in a change of 0.63 eV, where 0.5 was allowed and predicting no change gives 1.03", "least_change_taken_as_resolved": "0.65 eV"}}, "failed": {"barrier for electrons": "an error in a change of 1.63 eV, against a bar of 0.50 and 1.60 for predicting no change"}}, "known_limit": "Against 12 measured cases on GaN and SiC, ten of this method's conduction edges were within about 0.8 eV, as often high as low. MgO's was about 3 eV too low, and that of an oxide of Al and Ti 1.5 eV too high. So a change in the barrier for electrons between insulators was no better than predicting none.", "caveats": ["By our own rule, a cell is partly crystallised if its cations' strongest Bragg peak is over half a perfect crystal's. Glassy ones have 0.15 to 0.4 of it, and some lie between.", "The hybrid's gaps of these glasses can miss those of real films by about 2 eV either way. Silica's is 9.9 eV against a measured 8.9 (Afanas'ev and Stesmans, 2000), and MgO's barriers on GaN are 2.3 eV for holes and 0.1 for electrons, against a measured 1.2 and 2.8 (Supardan and colleagues, 2019)."], "quench_ps": 13.8, "partly_crystallised": false, "density_g_cm3": 5.334, "optical_permittivity_zz": 3.805, "gap_ev": {"r2scan": 4.326, "hse06": 5.3, "dielectric_dependent_pbe0": 6.146, "dielectric_dependent_pbe0_with_vibrations": 5.97}, "cations": {"Hf": {"anions_around": 5.25, "median_bond_angstrom": 2.053}, "Y": {"anions_around": 6.278, "median_bond_angstrom": 2.286}}, "largest_force_left_ev_angstrom": 0.038, "structure_from_learned_potential": {"lattice_angstrom": [[11.532, 0.0, 0.0], [0.0, 11.532, 0.0], [0.0, 0.0, 11.532]], "sites_fractional": [["O", 0.2143, 0.698, 0.0341], ["Y", 0.5679, 0.4761, 0.1473], ["Y", 0.5067, 0.2308, 0.6843], ["Y", 0.9014, 0.4159, 0.106], ["O", 0.1412, 0.0465, 0.3636], ["O", 0.64, 0.141, 0.565], ["O", 0.0764, 0.5031, 0.1136], ["Y", 0.5701, 0.8753, 0.1968], ["Y", 0.9496, 0.174, 0.9861], ["Y", 0.2424, 0.1579, 0.4884], ["O", 0.2627, 0.5525, 0.294], ["O", 0.8589, 0.222, 0.3693], ["Y", 0.1519, 0.4771, 0.4402], ["Y", 0.2141, 0.3772, 0.1839], ["O", 0.7471, 0.5195, 0.1006], ["O", 0.4014, 0.3607, 0.2484], ["O", 0.3625, 0.8075, 0.5733], ["O", 0.595, 0.1984, 0.3183], ["Y", 0.4257, 0.4428, 0.4294], ["O", 0.5669, 0.066, 0.1242], ["Y", 0.8076, 0.9023, 0.4877], ["Hf", 0.6544, 0.6133, 0.3768], ["O", 0.5967, 0.3813, 0.804], ["O", 0.8699, 0.1114, 0.8289], ["O", 0.3792, 0.8965, 0.0867], ["Y", 0.4337, 0.4247, 0.8987], ["O", 0.9373, 0.7264, 0.1439], ["Y", 0.907, 0.6123, 0.5052], ["O", 0.9199, 0.0652, 0.1446], ["Y", 0.7338, 0.0585, 0.7131], ["O", 0.2806, 0.3865, 0.0114], ["O", 0.3746, 0.12, 0.3312], ["Y", 0.2793, 0.9743, 0.2324], ["O", 0.7668, 0.8715, 0.6774], ["O", 0.982, 0.7931, 0.5562], ["O", 0.6074, 0.6817, 0.2189], ["O", 0.1227, 0.301, 0.3626], ["Y", 0.2136, 0.3743, 0.6916], ["O", 0.5789, 0.8221, 0.987], ["O", 0.2991, 0.5213, 0.7998], ["O", 0.311, 0.1524, 0.1121], ["Y", 0.3721, 0.6565, 0.6871], ["Y", 0.6928, 0.3088, 0.4449], ["O", 0.7867, 0.2488, 0.1051], ["Y", 0.2422, 0.2071, 0.9349], ["O", 0.3238, 0.0329, 0.8737], ["Hf", 0.941, 0.8951, 0.184], ["O", 0.7733, 0.727, 0.4294], ["O", 0.6732, 0.9654, 0.3592], ["Hf", 0.458, 0.2065, 0.1921], ["O", 0.3001, 0.3351, 0.5218], ["O", 0.511, 0.6241, 0.4625], ["Y", 0.1599, 0.5337, 0.9389], ["O", 0.4806, 0.5656, 0.012], ["O", 0.8109, 0.331, 0.639], ["O", 0.4318, 0.8857, 0.3294], ["O", 0.0241, 0.5963, 0.8315], ["O", 0.7554, 0.4999, 0.4742], ["O", 0.9475, 0.9232, 0.3537], ["Y", 0.3527, 0.7258, 0.4106], ["O", 0.8702, 0.361, 0.9284], ["O", 0.0624, 0.8757, 0.8126], ["O", 0.1129, 0.2059, 0.6334], ["O", 0.5339, 0.3119, 0.0505], ["O", 0.4002, 0.0969, 0.5846], ["Y", 0.5205, 0.0507, 0.435], ["Y", 0.1154, 0.6662, 0.2063], ["Y", 0.9317, 0.7472, 0.7655], ["Y", 0.4991, 0.0042, 0.9429], ["O", 0.1001, 0.0861, 0.9164], ["O", 0.1113, 0.9097, 0.132], ["Y", 0.1853, 0.8992, 0.9497], ["Y", 0.7369, 0.1023, 0.2182], ["O", 0.5496, 0.3735, 0.5598], ["Y", 0.7587, 0.7104, 0.0694], ["O", 0.0227, 0.5846, 0.3615], ["Y", 0.6899, 0.2799, 0.9375], ["O", 0.8344, 0.5892, 0.6869], ["O", 0.0385, 0.4415, 0.5918], ["Y", 0.9494, 0.252, 0.5449], ["Y", 0.0191, 0.1672, 0.2765], ["O", 0.6066, 0.1429, 0.8408], ["Y", 0.6405, 0.784, 0.7961], ["O", 0.3526, 0.2791, 0.7902], ["O", 0.9032, 0.061, 0.5853], ["O", 0.1042, 0.3541, 0.8444], ["O", 0.7968, 0.7419, 0.8939], ["O", 0.5534, 0.6296, 0.7311], ["O", 0.1732, 0.9791, 0.5919], ["Y", 0.6696, 0.4913, 0.663], ["O", 0.3338, 0.7906, 0.8279], ["O", 0.2924, 0.5696, 0.5351], ["O", 0.7651, 0.893, 0.1508], ["Y", 0.9398, 0.4401, 0.7678], ["Y", 0.3993, 0.7293, 0.9947], ["Hf", 0.0917, 0.8976, 0.4623], ["O", 0.1875, 0.8072, 0.3509], ["O", 0.0546, 0.2692, 0.1218], ["Y", 0.0364, 0.0468, 0.7307], ["O", 0.601, 0.4491, 0.329], ["O", 0.5393, 0.9404, 0.7613], ["Y", 0.3512, 0.9461, 0.6969]]}, "structure_after_r2scan": {"lattice_angstrom": [[11.572, -0.273, 0.063], [-0.273, 11.573, 0.267], [0.063, 0.267, 11.418]], "sites_fractional": [["O", 0.207, 0.6965, 0.0249], ["Y", 0.5551, 0.482, 0.1493], ["Y", 0.5058, 0.2249, 0.6922], ["Y", 0.8868, 0.4317, 0.1016], ["O", 0.1467, 0.0475, 0.3617], ["O", 0.6377, 0.1444, 0.5685], ["O", 0.0711, 0.4987, 0.1145], ["Y", 0.571, 0.8817, 0.197], ["Y", 0.9618, 0.1938, 0.9756], ["Y", 0.2444, 0.1556, 0.4905], ["O", 0.2652, 0.5605, 0.2849], ["O", 0.8605, 0.2185, 0.3657], ["Y", 0.1524, 0.4791, 0.4385], ["Y", 0.2176, 0.3863, 0.1852], ["O", 0.7394, 0.5283, 0.1129], ["O", 0.4014, 0.3584, 0.2481], ["O", 0.3674, 0.8097, 0.5698], ["O", 0.6004, 0.2005, 0.3188], ["Y", 0.4266, 0.4425, 0.4327], ["O", 0.5778, 0.0739, 0.1236], ["Y", 0.8077, 0.9047, 0.4911], ["Hf", 0.6534, 0.6168, 0.3731], ["O", 0.5991, 0.3785, 0.8042], ["O", 0.8734, 0.1174, 0.8293], ["O", 0.3828, 0.8881, 0.0954], ["Y", 0.4365, 0.4316, 0.8906], ["O", 0.9316, 0.7306, 0.1401], ["Y", 0.9053, 0.6186, 0.4977], ["O", 0.9243, 0.0684, 0.139], ["Y", 0.7329, 0.0616, 0.7154], ["O", 0.2851, 0.3905, 0.0106], ["O", 0.3772, 0.12, 0.3344], ["Y", 0.2854, 0.9743, 0.234], ["O", 0.7575, 0.8732, 0.6792], ["O", 0.977, 0.7934, 0.5593], ["O", 0.594, 0.686, 0.2172], ["O", 0.1167, 0.304, 0.362], ["Y", 0.2088, 0.3602, 0.6961], ["O", 0.5784, 0.8307, 0.9892], ["O", 0.2919, 0.5133, 0.793], ["O", 0.3401, 0.1303, 0.1017], ["Y", 0.3741, 0.6533, 0.6823], ["Y", 0.6949, 0.3103, 0.4503], ["O", 0.8013, 0.2572, 0.1088], ["Y", 0.2425, 0.2016, 0.9521], ["O", 0.318, 0.0211, 0.8736], ["Hf", 0.9384, 0.8985, 0.1836], ["O", 0.7755, 0.7319, 0.4217], ["O", 0.6747, 0.9702, 0.366], ["Hf", 0.4675, 0.2072, 0.1948], ["O", 0.2935, 0.3361, 0.5223], ["O", 0.5153, 0.6249, 0.4676], ["Y", 0.156, 0.5282, 0.9334], ["O", 0.4843, 0.5722, 0.0022], ["O", 0.8136, 0.3262, 0.6257], ["O", 0.4361, 0.8928, 0.3318], ["O", 0.0204, 0.5902, 0.8278], ["O", 0.7531, 0.5044, 0.471], ["O", 0.9508, 0.9272, 0.3531], ["Y", 0.3555, 0.7262, 0.407], ["O", 0.8597, 0.3745, 0.9249], ["O", 0.0555, 0.8693, 0.8169], ["O", 0.1126, 0.1981, 0.6332], ["O", 0.5369, 0.3211, 0.0527], ["O", 0.3984, 0.0989, 0.5871], ["Y", 0.5208, 0.0487, 0.4407], ["Y", 0.11, 0.6718, 0.1989], ["Y", 0.9247, 0.7392, 0.7663], ["Y", 0.4931, 0.0065, 0.947], ["O", 0.098, 0.0815, 0.9171], ["O", 0.113, 0.9013, 0.1375], ["Y", 0.1774, 0.8955, 0.9528], ["Y", 0.745, 0.1082, 0.2263], ["O", 0.5476, 0.3705, 0.5623], ["Y", 0.7495, 0.7186, 0.0703], ["O", 0.0251, 0.5868, 0.3607], ["Y", 0.6863, 0.2786, 0.9444], ["O", 0.8356, 0.5841, 0.6809], ["O", 0.0459, 0.4316, 0.5938], ["Y", 0.9533, 0.2487, 0.5375], ["Y", 0.0261, 0.1636, 0.2721], ["O", 0.6082, 0.1439, 0.8453], ["Y", 0.6257, 0.7862, 0.7996], ["O", 0.3524, 0.2761, 0.798], ["O", 0.9003, 0.0605, 0.5865], ["O", 0.0905, 0.3406, 0.8532], ["O", 0.7821, 0.7325, 0.8892], ["O", 0.5498, 0.6219, 0.7334], ["O", 0.1729, 0.9749, 0.5927], ["Y", 0.6637, 0.4962, 0.6602], ["O", 0.3508, 0.7792, 0.825], ["O", 0.2942, 0.5705, 0.5289], ["O", 0.7645, 0.8927, 0.1551], ["Y", 0.935, 0.4357, 0.7572], ["Y", 0.3961, 0.728, 0.002], ["Hf", 0.0949, 0.8964, 0.4618], ["O", 0.1905, 0.8071, 0.3564], ["O", 0.0995, 0.2456, 0.1124], ["Y", 0.0324, 0.0434, 0.7349], ["O", 0.5971, 0.4536, 0.3314], ["O", 0.538, 0.9494, 0.7607], ["Y", 0.3496, 0.9402, 0.6987]]}, "run_times": ["r²SCAN and HSE06 on the channel's crystal in our DFT code (4 atoms): 11 s on 16 vCPUs (Intel Xeon).", "melt, quench and vibrations of the glass with PET-MAD, 6 runs (102 atoms): 1,525 to 1,653 s each on 4 vCPUs (AMD EPYC).", "r²SCAN relaxation of the glass in our DFT code, 6 runs (102 atoms): 103 to 610 s each on 16 vCPUs (AMD EPYC, Intel Xeon).", "levels of the glass in our DFT code, once with HSE06 and twice with dielectric-dependent PBE0, 6 runs (102 atoms): 237 to 523 s each on 16 vCPUs (AMD EPYC).", "melt and quench of the insulator on the channel with PET-MAD, 10 runs (279 atoms): 675 to 1,800 s each on 16 vCPUs (AMD EPYC, Intel Xeon).", "r²SCAN relaxation of the stack in our DFT code, 10 runs (369 atoms): 361 to 795 s each on 16 vCPUs (AMD EPYC, Intel Xeon)."]}